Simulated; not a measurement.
{"formula": "OsP2", "space_group": "Pnnm", "property": "the gap and the moments in HISS, a hybrid with two range separations", "method": {"name": "a middle-range hybrid, starting from the crystal as relaxed in r²SCAN", "program": "dft", "run_in": "HISS", "in_general": "HISS has exact exchange only at middle range (Lucero et al., 2012). Spin–orbit coupling and zero-point motion are left out. Allowing for those, in our tests it usually beat HSE06 in main-group semiconductors above 1.5 eV (tetrahedral ones mostly within 0.3), copper and silver halides, and wide-gap ionic crystals, though there it stays too narrow. Narrower gaps were too wide, and transition-metal oxides' by up to 3 eV. The DFT code gives the levels and the moments, and our own scripts find the band edges among them.", "caveats": ["The authors of HISS fitted its three parameters partly to the band gaps of a small set of solids, and this crystal may have been among them."]}, "notes": ["The DFT code calculated the crystal as relaxed in r²SCAN, with no atom moved, in HISS, which has exact exchange only at middle range, on PBE: at most 36%, where two electrons are 0.8 Å apart, and none where they meet or are far apart."], "values": {"band_gap_by_HISS_in_eV": 1.7, "excess_of_the_least_direct_gap_over_the_band_gap_by_HISS_in_eV": 0.43}, "structure": {"cell": {"a": 5.101, "b": 5.909, "c": 2.943}, "sites": [["Os", "2a", 0, 0, 0], ["P", "4g", 0.1633, 0.3729, 0]], "relaxed_in": "r²SCAN", "starting_structure": "a measured one from the Crystallography Open Database"}, "notes_on_the_results": {"notes": ["Band gap (HISS): 1.70 eV, indirect, from a point near k = (0.48, 0.5, 0.14) to a point near k = (0, 0, 0.15). The least direct gap is 2.12 eV, at a point near k = (0, 0.23, 0.19). r²SCAN's own gap is 0.90 eV, from a point near k = (0, 0.37, 0.19) to a point near k = (0, 0, 0.15), and its least direct gap is 1.20 eV. Here k is in the reciprocal axes of the conventional cell."]}, "run_times": {"this_calculation": ["HISS single point with band energies (6 atoms, 250 k-points, bands at 11 k-points): 73 s on 16 vCPUs (AMD EPYC)."]}}